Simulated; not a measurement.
{"formula": "Ba2YO3Cl", "space_group": "P4/nmm", "property": "relaxed structure and formation energy", "method": {"name": "r²SCAN", "program": "dft", "known_error": "On oxides and halides in our tests, it missed measured formation enthalpies by 0.07 eV per atom and volumes by 1% on average. Its competing phases and elements may have used any of our builds. Put on one zero, their energies agreed within 0.13 meV per atom in nine of ten, but about one magnetic run in fifty ended in another state."}, "notes": ["A learned potential took the relaxation's first steps, and DFT finished it. No distortion of lower symmetry was looked for, except any that an order of spins or orbitals brings, so the crystal may be unstable against one.", "The hull is built from a list of measured and predicted phases of these elements, in the same method. Most of those were relaxed by a learned potential and then loosely by DFT, which in a few left the potential's cell as it was.", "In our tests the cohesive energies of 22 transition metals missed by 0.4 eV per atom on average, and a compound carries its elements' errors in proportion.", "A label such as Ba1 counts that element's sites, in the structure's order.", "The formation energy is relative to bcc Ba, hcp Y (ferromagnetic in r²SCAN, unlike the real metal; the moments lower that metal by about 40 meV per Y atom), O₂ molecules and Cl₂ molecules.", "Our list of phases has no other structure of this formula, so none was compared.", "The gap in r²SCAN is typically 20 to 30% too narrow, by our tests."], "values": {"formation_energy_eV_per_atom": -3.257, "energy_above_hull_meV_per_atom": 0, "cohesive_energy_eV_per_atom": 5.83, "band_gap_eV": 3.9, "gap_is_direct": true, "least_direct_gap_eV": 3.9, "density_g_per_cm3": 5.17, "volume_Å3_per_atom": 20.51, "magnetic_order": "none", "dimensions_of_bonding": 3, "is_polar": false, "nearest_neighbours_Å": {"Y–O": 2.15, "Ba–O": 2.5, "Y–Cl": 3.06}, "neighbours": {"Ba1": "9 O (1 at 2.50, 4 at 3.09 and 4 at 3.13 Å)", "Ba2": "4 O at 2.75 Å and 5 Cl (4 at 3.29 and 1 at 3.31 Å)", "Y": "5 O (1 at 2.15 and 4 at 2.23 Å) and 1 Cl at 3.06 Å [YO₅Cl octahedron, uneven bonds, angles 81 to 99°]", "O1": "1 Y at 2.15 Å and 5 Ba (1 at 2.50 and 4 at 3.13 Å)", "O2": "2 Y at 2.23 Å (162° apart) and 4 Ba (2 at 2.75 and 2 at 3.09 Å)", "Cl": "1 Y at 3.06 Å and 5 Ba (4 at 3.29 and 1 at 3.31 Å)"}, "shortest_distances_of_other_pairs_Å": {"Ba–Y": 3.61, "Ba–Ba": 3.83}, "lowest_mixture_of_other_formulas": [{"formula": "Ba3Y2O5Cl2", "space_group": "I4/mmm", "share_of_atoms": 0.857, "formation_energy_eV_per_atom": -3.322, "structure_is_from": "OQMD"}, {"formula": "BaO", "space_group": "Fm-3m", "share_of_atoms": 0.143, "formation_energy_eV_per_atom": -2.759, "structure_is_from": "the Materials Project"}], "energy_above_that_mixture_meV_per_atom": -15}, "structure": {"origin_choice": 2, "cell": {"a": 4.397, "c": 14.848}, "sites": [["Ba", "2c", 0.25, 0.25, 0.0947], ["Ba", "2c", 0.25, 0.25, 0.3527], ["Y", "2c", 0.25, 0.25, 0.7818], ["O", "2c", 0.25, 0.25, 0.9265], ["O", "4f", 0.75, 0.25, 0.2414], ["Cl", "2c", 0.25, 0.25, 0.5756]], "relaxed_in": "r²SCAN", "before_relaxation": {"source": "a calculated one from the Open Quantum Materials Database", "space_group": "P4/nmm", "origin_choice": 2, "cell": {"a": 4.369, "c": 14.924}, "sites": [["Ba", "2c", 0.25, 0.25, 0.0952], ["Ba", "2c", 0.25, 0.25, 0.3555], ["Y", "2c", 0.25, 0.25, 0.7809], ["O", "2c", 0.25, 0.25, 0.9261], ["O", "4f", 0.75, 0.25, 0.2435], ["Cl", "2c", 0.25, 0.25, 0.5743]]}}, "notes_on_the_results": {"notes": ["Through its 9 O, Ba1 shares faces with 5 Ba and 4 Y, edges with 4 Ba, and corners with 8 Ba and 1 Y. Through its 4 O and 5 Cl, Ba2 shares faces with 5 Ba and 4 Y, edges with 4 Ba, and corners with 8 Ba and 1 Y. Through its 5 O and 1 Cl, Y shares faces with 8 Ba, and corners with 2 Ba and 4 Y (Y–O–Y 162°).", "The relaxed crystal is itself among the listed phases, one from OQMD.", "No moments survive from a start with parallel spins.", "The band gap is direct, at Γ."]}, "run_times": {"relaxation_and_ground_state": ["The learned potential PET-MAD, first guess at the structure, which DFT may not use (14 atoms): 14 s on 4 vCPUs (AMD EPYC).", "r²SCAN single point, 2 runs (14 atoms): 9 s (32 k-points, spin-polarised) and 13 s (144 k-points) on 4 vCPUs (AMD EPYC).", "r²SCAN relaxation (14 atoms, 32 k-points, 6 steps): 13 s on 4 vCPUs (AMD EPYC).", "r²SCAN single point with band energies, 2 runs (14 atoms, 32 k-points): 8 s (bands at 3 k-points) and 16 s (bands at 42 k-points) on 4 vCPUs (AMD EPYC).", "Together these used 4.9 vCPU-minutes."]}}